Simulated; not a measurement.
{"formula": "Ag2BO2F", "space_group": "Cmcm", "property": "elastic stiffness", "method": {"name": "r²SCAN, from the stresses under small strains with the atoms relaxed, at 0 K", "program": "dft", "known_error": "In our tests of r²SCAN on semiconductors and insulators without moments, the bulk modulus was typically 6% from the measured one (167 crystals), and the shear modulus 4%, mostly too high (57)."}, "notes": ["The remaining notes are on the crystal's structure and ground state.", "r²SCAN puts Cu's and Ag's filled d levels too high, so such a compound's gap is typically 0.8 to 1.5 eV too narrow, and can close."], "caution": "Some of these results are doubtful; see the notes after them.", "values": {"bulk_modulus_GPa": null, "shear_modulus_GPa": null, "young_modulus_GPa": null, "poisson_ratio": null, "elastically_stable": null, "elastic_constants_GPa": null, "density_g_per_cm3": 5.11}, "structure": {"cell": {"a": 10.255, "b": 6.359, "c": 5.528}, "sites": [["Ag", "8g", 0.2227, 0.0675, 0.25], ["B", "4c", 0, 0.6891, 0.25], ["O", "8g", 0.1177, 0.7819, 0.25], ["F", "4c", 0, 0.4713, 0.25]], "relaxed_in": "r²SCAN", "starting_structure": "a calculated one from the Alexandria database"}, "ground_state": {"method": "r²SCAN", "program": "dft", "energy_above_hull_meV_per_atom": 89, "magnetic_order": "none"}, "notes_on_the_results": {"notes": ["A strain of about 1% moves atoms by up to 0.20 Å, too far for the stresses to be taken as linear in it, so there are no reliable elastic constants. The crystal is very soft along that motion, or unstable. Atoms of the site O move furthest, one of them roughly along a, under the strain ε₃ = −1%, ε₆ = +1.5% (x along a and y in the plane of a and b).", "A linear fit to the stresses all the same gives, in GPa, C₁₁ = 117, C₁₂ = 69.4, C₁₃ = 11.8, C₂₂ = 45.5, C₂₃ = 5.2, C₃₃ = 21.1, C₄₄ = 1.3, C₅₅ = −10.6, C₆₆ = 0.1 (atoms relaxed under strains of about 1%, x along a and y in the plane of a and b). By those the crystal would be mechanically unstable, but such a fit can't show that it is. These numbers may be far off, and don't count as results."]}, "run_times": {"this_property": ["r²SCAN relaxation in a fixed cell for the elastic constants, 6 runs (12 atoms, 96 k-points): from 11 s (6 steps) to 17 s (10 steps) on 16 vCPUs (AMD EPYC), summing to 82 s."]}}